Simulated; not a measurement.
{"formula": "LiYPtGe2", "space_group": "I-4m2", "property": "orbital make-up of the electronic states", "method": {"name": "r²SCAN, with Löwdin's projections of the states", "program": "our DFT code", "known_error": "In our tests on 61 crystals, our DFT code and VASP agreed within 0.05 eV on a centre and 1 point on a share nine times in ten, but another choice of orbitals often changes a share by 10 to 60% of itself, and typically moves a centre by 0.1 eV, or by 0.3 for an early metal's d and 0.7 for a metal's p."}, "notes": ["Our DFT code projects the states on free atoms' orbitals, made orthogonal by Löwdin's method, and our own script averages over energy, so counts and shares are approximate.", "A shell's centre is the mean energy of the middle 80% of its filled states, over all its element's atoms, and its marks are the means around their 10% and 90% points. Its count includes its share of the bonds, so a formally empty shell has one too.", "Energies are from the Fermi level, and states are counted down to −12 eV, or −17 for Y 4d, Ge 4s and Ge 4p. A shell may have gaps between its marks, so its centre is a mean and needn't be a level. Weight in a distant band can pull a mark far out, and the centre too.", "Densities of states are of both spins, and are converged to about 5%, except beside narrow peaks and in dips. Those at the Fermi level are averaged over about 0.1 eV, so beside a steep edge they take in its tail.", "The rest of the states lies in shells that aren't named, such as most elements' outer s, or in no orbital, as between the atoms. Most metals' empty p shells aren't projected on, so their neighbours' counts and shares take in part of that weight.", "The d shell of Y is wide enough to take in part of the neighbours' states, so its weight in the filled states and at the Fermi level can be too high.", "These states are calculated without spin–orbit coupling, which would split Pt 5d."], "values": {"filled_shells": {"Y 4d": {"electrons_per_atom": 2.1, "centre_eV": -2.32, "lower_mark_eV": -7.9, "upper_mark_eV": -0.3}, "Pt 5d": {"electrons_per_atom": 9.0, "centre_eV": -3.59, "lower_mark_eV": -5.0, "upper_mark_eV": -1.5}, "Ge 4s": {"electrons_per_atom": 1.4, "centre_eV": -8.99, "lower_mark_eV": -10.7, "upper_mark_eV": -3.7}, "Ge 4p": {"electrons_per_atom": 3.1, "centre_eV": -3.06, "lower_mark_eV": -6.1, "upper_mark_eV": -0.6}}, "states_at_the_fermi_level_per_eV_per_atom": 0.29, "mean_states_per_eV_per_atom_in_ranges_from_the_fermi_level": {"−1.5 to 0 eV": 0.52, "−0.3 to 0 eV": 0.38, "0 to 0.3 eV": 0.25, "0 to 1.5 eV": 0.21}, "shares_at_the_fermi_level_percent": {"Ge 4p": 37, "Y 4d": 35, "Pt 5d": 17, "Ge 4s": 4, "the rest": 8}, "states_at_the_fermi_level_per_eV_per_atom_of_its_element": {"Y 4d": 0.52, "Pt 5d": 0.24, "Ge 4s": 0.026, "Ge 4p": 0.27}}, "structure": {"cell": {"a": 4.057, "c": 10.725}, "sites": [["Li", "2a", 0, 0, 0], ["Y", "2c", 0, 0.5, 0.25], ["Pt", "2b", 0, 0, 0.5], ["Ge", "4f", 0, 0.5, 0.6363]], "relaxed_in": "r²SCAN", "starting_structure": "a calculated one from the Alexandria database"}, "ground_state": {"method": "r²SCAN", "program": "our DFT code", "energy_above_hull_meV_per_atom": 0, "magnetic_order": "none"}, "notes_on_the_results": {"notes": ["Within 1.5 eV of the Fermi level the density of states, per eV and atom and averaged over about 0.1 eV, is highest (0.61) at −0.60 eV. Within 1.5 eV of the Fermi level it is lowest (0.15) at +1.15 eV."]}, "run_times": {"this_property": ["Our DFT code, r²SCAN single point with density of states (5 atoms, 9×9×9 k-mesh, 17×17×17 k-mesh for the density of states): 60 s on 4 vCPUs (Intel Xeon)."]}}